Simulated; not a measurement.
{"material": "Na(110) on LaOBr(001) (matlockite structure)", "family": "metal films on oxides and halides", "design": {"metal": "Na(110)", "substrate": "LaOBr(001)"}, "interface": "Na(110) on LaOBr(001) (matlockite structure)", "metal_structure": "bcc", "model": "A clean film on a clean face, at 0 K. It is strained to a common cell with at least six of its atoms to a layer, and never to a smaller one or a multiple of that, even where the two lattices match, so it usually meets the face at many different sites. The work of adhesion is the work to part them, or twice the metal's surface energy if that is less. The contact angle follows from it by the Young–Dupré equation.", "method": "r²SCAN+rVV10 with PAW at 450 eV, in the DFT code. The learned potential PET-MAD searched for the face's reconstruction and the film's placing, and DFT relaxed the lowest that it found, with the ceramic's lower half held and the film's outer layers rigid. There is no dipole correction. Each material's crystal and surface energy, and an insulator's band edges, were calculated once beforehand, and aren't among this design's timed runs.", "check_against_measurements": {"summary": "The work of adhesion was compared with published wetting, mostly read at second hand (Harding 1970, Ogino 1973, Li 1992, Gladkikh 2015, and others). Nearly all is of liquid drops, whose works were divided by 0.78, the median ratio of the liquids' measured tensions to the calculated surface energies. On 46 pairs, changes were 0.73 J/m² off, against 0.84 for predicting none, but changes of substrate alone were no better than predicting none, and Fe, Co and Ni on silica came out about 1 J/m² too low. So the least change is supported only for a change of metal. A single contact angle, fitted to all pairs, does better, at 0.60. Pairs that reacted in the laboratory were left out, though some are allowed here, such as Ti on MgO. The angle was not scored, and the height and the barrier are unchecked. Three pairs that were found later, on Y₂O₃ and BaTiO₃, were missed by 0.4 to 0.6 J/m², and leave those figures nearly as they are. Only 16 of the listed crystals were compared, so the rest are unchecked, as are films of Sb, Bi and compounds.", "properties": {"work of adhesion": {"bar": "missed, with an error in a change of 0.73 J/m² where at most 0.45 was allowed, and 73% of signs right where 80% were needed", "least_change_taken_as_resolved": "0.8 J/m²"}}, "failed": {"a work of adhesion's change between two substrates": "an error in a change of 0.68 J/m², against a bar of 0.45 and 0.60 for predicting no change"}}, "warnings": ["A barrier below about 1 eV may be no barrier at all, since r²SCAN's Fermi level stops near its own conduction edge, which lies up to 0.8 eV below HSE06's."], "work_of_adhesion_J_per_m2": 0.18, "work_to_part_J_per_m2": 0.18, "work_to_part_before_sides_relax_J_per_m2": 0.19, "work_to_part_by_PET_MAD_J_per_m2": 0.35, "given_back_as_sides_relax_J_per_m2": {"film": 0.0, "ceramic": 0.0}, "contact_angle_degrees": 108, "metal_surface_energy_J_per_m2": 0.26, "ceramic_surface_energy_mean_of_both_faces_J_per_m2": 0.23, "first_layer_above_highest_ceramic_atom_angstrom": 2.87, "first_layer_to_nearest_ceramic_atom": {"Na–Br": {"least_angstrom": 3.2, "mean_angstrom": 3.29, "film_atoms": 7, "film_atoms_near_the_least": 7, "near_means_within_angstrom": 0.35}, "Na–La": {"least_angstrom": 4.8, "mean_angstrom": 4.83, "film_atoms": 7, "film_atoms_near_the_least": 7, "near_means_within_angstrom": 0.35}, "Na–O": {"least_angstrom": 5.63, "mean_angstrom": 5.73, "film_atoms": 7, "film_atoms_near_the_least": 7, "near_means_within_angstrom": 0.35}}, "in_the_top_angstrom_of_a_cell_of_the_bare_face": "1 Br", "area_angstrom2": 85.8, "film_principal_strains": [-0.0056, -0.0156], "angle_as_laid_between_film_shortest_in_plane_bond_and_face_shortest_repeat_degrees": 9.5, "k_mesh": [5, 2, 1], "electron_barrier_with_HSE06_edges_eV": 0.39, "ceramic_HSE06_gap_on_its_mesh_eV": 5.18, "barrier_range_over_the_middle_atoms_eV": 0.09, "barrier_definition": "The bulk's HSE06 conduction edge, lined up on the electrostatic potential at the slab's middle atoms, less the slab's r²SCAN+rVV10 Fermi level. The range is the span of those atoms' line-ups. That span is between single sites of a thin, relaxed slab, and isn't the mean's error. In 173 test designs the innermost atoms alone moved the mean by at most about 0.25 eV.", "bulk_HSE06_and_r2SCAN_edges_seconds_on_16_CPUs": 27, "crystals": ["LaOBr is indexed in P4/nmm, with a = 4.143 Å, c = 7.410 Å, as DFT relaxed it. It started from the Crystallography Open Database's entry 1530049, which PET-MAD relaxed first."], "structure_relaxed_by_PET_MAD": {"cell_angstrom": [[4.143, 4.143, 0.0], [-12.43, 8.287, 0.0], [0.0, 0.0, 35.721]], "elements": ["Br", "Br", "Br", "Br", "Br", "La", "La", "La", "La", "La", "O", "O", "O", "O", "O", "O", "O", "O", "O", "O", "La", "La", "La", "La", "La", "Br", "Br", "Br", "Br", "Br", "Br", "Br", "Br", "Br", "Br", "La", "La", "La", "La", "La", "O", "O", "O", "O", "O", "O", "O", "O", "O", "O", "La", "La", "La", "La", "La", "Br", "Br", "Br", "Br", "Br", "Na", "Na", "Na", "Na", "Na", "Na", "Na", "Na", "Na", "Na", "Na", "Na", "Na", "Na", "Na", "Na", "Na", "Na", "Na", "Na", "Na", "Na", "Na", "Na", "Na", "Na", "Na", "Na"], "positions_angstrom": [[-6.217, 8.285, 5.5], [-2.073, 4.141, 5.5], [-2.073, 8.285, 5.5], [-10.36, 8.285, 5.5], [2.07, 4.141, 5.5], [-8.289, 10.357, 7.087], [-4.145, 6.213, 7.087], [-8.289, 6.213, 7.087], [-0.002, 2.07, 7.087], [-0.002, 6.213, 7.087], [-8.289, 8.285, 8.278], [-4.146, 4.142, 8.278], [-4.146, 8.285, 8.278], [4.141, 4.142, 8.278], [-0.002, 4.142, 8.278], [-6.217, 10.357, 8.278], [-2.074, 6.214, 8.278], [-6.217, 6.214, 8.278], [2.07, 2.07, 8.278], [-2.074, 2.07, 8.278], [-6.217, 8.285, 9.472], [-2.074, 4.142, 9.472], [-2.074, 8.285, 9.472], [-10.36, 8.285, 9.472], [2.07, 4.142, 9.472], [-8.287, 10.359, 10.97], [-4.143, 6.215, 10.97], [-8.287, 6.215, 10.97], [0.0, 2.072, 10.97], [0.0, 6.215, 10.97], [-6.216, 8.283, 13.076], [-2.07, 4.142, 13.076], [-6.217, 4.139, 13.075], [-10.358, 8.285, 13.077], [2.075, 4.143, 13.076], [-8.285, 10.357, 14.474], [-4.146, 6.21, 14.472], [-8.289, 6.211, 14.473], [0.005, 2.074, 14.475], [0.003, 6.214, 14.472], [-8.285, 8.283, 15.752], [-4.141, 4.139, 15.752], [-4.145, 8.279, 15.752], [4.151, 4.145, 15.753], [0.009, 4.147, 15.753], [-6.214, 10.353, 15.753], [-2.069, 6.211, 15.749], [-6.217, 6.207, 15.751], [2.08, 2.073, 15.753], [-2.064, 2.072, 15.752], [-6.218, 8.278, 16.87], [-2.066, 4.144, 16.868], [-2.075, 8.28, 16.869], [-10.354, 8.287, 16.87], [2.081, 4.149, 16.871], [-8.276, 10.352, 18.677], [-4.155, 6.179, 18.669], [-8.312, 6.187, 18.672], [0.03, 2.094, 18.669], [0.005, 6.219, 18.675], [-3.491, 7.524, 21.385], [-2.901, 11.078, 21.4], [-6.415, 10.506, 21.245], [-5.81, 14.113, 21.306], [-9.329, 13.519, 21.407], [-8.739, 17.041, 21.318], [0.083, 8.148, 21.23], [-1.982, 6.067, 24.25], [-1.397, 9.595, 24.253], [-4.978, 9.03, 24.256], [-4.371, 12.593, 24.254], [-7.881, 11.99, 24.249], [-7.292, 15.568, 24.263], [-10.87, 14.986, 24.249], [-3.465, 7.563, 27.244], [-2.873, 11.115, 27.244], [-6.424, 10.523, 27.244], [-5.832, 14.074, 27.244], [-9.384, 13.482, 27.244], [-8.792, 17.034, 27.244], [0.087, 8.155, 27.244], [-1.985, 6.083, 30.221], [-1.393, 9.635, 30.221], [-4.945, 9.043, 30.221], [-4.353, 12.594, 30.221], [-7.904, 12.002, 30.221], [-7.312, 15.554, 30.221], [-10.864, 14.962, 30.221]]}, "structure_relaxed_by_DFT": {"cell_angstrom": [[4.143, 4.143, 0.0], [-12.43, 8.287, 0.0], [0.0, 0.0, 35.721]], "elements": ["Br", "Br", "Br", "Br", "Br", "La", "La", "La", "La", "La", "O", "O", "O", "O", "O", "O", "O", "O", "O", "O", "La", "La", "La", "La", "La", "Br", "Br", "Br", "Br", "Br", "Br", "Br", "Br", "Br", "Br", "La", "La", "La", "La", "La", "O", "O", "O", "O", "O", "O", "O", "O", "O", "O", "La", "La", "La", "La", "La", "Br", "Br", "Br", "Br", "Br", "Na", "Na", "Na", "Na", "Na", "Na", "Na", "Na", "Na", "Na", "Na", "Na", "Na", "Na", "Na", "Na", "Na", "Na", "Na", "Na", "Na", "Na", "Na", "Na", "Na", "Na", "Na", "Na"], "positions_angstrom": [[-6.217, 8.285, 5.5], [-2.073, 4.141, 5.5], [-2.073, 8.285, 5.5], [-10.36, 8.285, 5.5], [2.07, 4.141, 5.5], [-8.289, 10.357, 7.087], [-4.145, 6.213, 7.087], [-8.289, 6.213, 7.087], [-0.002, 2.07, 7.087], [-0.002, 6.213, 7.087], [-8.289, 8.285, 8.278], [-4.146, 4.142, 8.278], [-4.146, 8.285, 8.278], [4.141, 4.142, 8.278], [-0.002, 4.142, 8.278], [-6.217, 10.357, 8.278], [-2.074, 6.214, 8.278], [-6.217, 6.214, 8.278], [2.07, 2.07, 8.278], [-2.074, 2.07, 8.278], [-6.217, 8.285, 9.472], [-2.074, 4.142, 9.472], [-2.074, 8.285, 9.472], [-10.36, 8.285, 9.472], [2.07, 4.142, 9.472], [-8.287, 10.359, 10.97], [-4.143, 6.215, 10.97], [-8.287, 6.215, 10.97], [0.0, 2.072, 10.97], [0.0, 6.215, 10.97], [-6.215, 8.286, 13.01], [-2.072, 4.142, 13.011], [-6.215, 4.143, 13.01], [-10.359, 8.286, 13.011], [2.071, 4.142, 13.011], [-8.287, 10.357, 14.484], [-4.144, 6.213, 14.484], [-8.287, 6.214, 14.484], [-0.0, 2.07, 14.487], [-0.0, 6.213, 14.485], [-8.287, 8.286, 15.691], [-4.144, 4.142, 15.696], [-4.144, 8.286, 15.693], [4.142, 4.14, 15.693], [-0.0, 4.142, 15.696], [-6.216, 10.357, 15.696], [-2.072, 6.214, 15.691], [-6.215, 6.214, 15.693], [2.071, 2.07, 15.697], [-2.074, 2.07, 15.694], [-6.216, 8.284, 16.87], [-2.072, 4.142, 16.871], [-2.074, 8.285, 16.87], [-10.358, 8.285, 16.871], [2.072, 4.143, 16.873], [-8.286, 10.352, 18.491], [-4.137, 6.214, 18.484], [-8.284, 6.221, 18.481], [-0.006, 2.064, 18.482], [-0.006, 6.214, 18.491], [-3.552, 7.476, 21.383], [-2.962, 11.019, 21.387], [-6.449, 10.495, 21.328], [-5.769, 14.145, 21.354], [-9.271, 13.59, 21.399], [-8.704, 17.098, 21.361], [0.078, 8.138, 21.323], [-1.987, 6.068, 24.258], [-1.417, 9.59, 24.256], [-4.986, 9.011, 24.256], [-4.369, 12.586, 24.258], [-7.873, 12.012, 24.257], [-7.273, 15.586, 24.266], [-10.847, 14.991, 24.257], [-3.464, 7.561, 27.253], [-2.872, 11.112, 27.253], [-6.423, 10.52, 27.253], [-5.831, 14.072, 27.253], [-9.383, 13.48, 27.253], [-8.791, 17.032, 27.253], [0.088, 8.153, 27.253], [-1.984, 6.081, 30.229], [-1.392, 9.633, 30.229], [-4.943, 9.041, 30.229], [-4.352, 12.592, 30.229], [-7.903, 12.0, 30.229], [-7.311, 15.552, 30.229], [-10.863, 14.96, 30.229]]}, "run_times": ["search of a film's placings with PET-MAD (88 atoms): 28 s on 16 vCPUs (AMD EPYC).", "r²SCAN+rVV10 relaxation of a slab, 5 runs (28 to 88 atoms): 27 to 183 s each on 16 vCPUs (AMD EPYC, Intel Xeon).", "r²SCAN+rVV10 levels of a slab (88 atoms): 66 s on 16 vCPUs (AMD EPYC)."]}